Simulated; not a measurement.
{"formula": "Ru2ZrGe", "space_group": "Fm-3m", "property": "orbital make-up of the electronic states", "method": {"name": "r²SCAN, with Löwdin's projections of the states", "program": "our DFT code", "known_error": "In our tests on 61 crystals, our DFT code and VASP agreed within 0.05 eV on a centre and 1 point on a share nine times in ten, but another choice of orbitals often changes a share by 10 to 60% of itself, and typically moves a centre by 0.1 eV, or by 0.3 for an early metal's d and 0.7 for a metal's p."}, "notes": ["Our DFT code projects the states on free atoms' orbitals, made orthogonal by Löwdin's method, and our own script averages over energy, so counts and shares are approximate.", "A shell's centre is the mean energy of the middle 80% of its filled states, over all its element's atoms, and its marks are the means around their 10% and 90% points. Its count includes its share of the bonds, so a formally empty shell has one too.", "Energies are from the valence-band top, and states are counted down to −12 eV, or −17 for Zr 4d, Ge 4s and Ge 4p. A shell may have gaps between its marks, so its centre is a mean and needn't be a level. Weight in a distant band can pull a mark far out, and the centre too.", "The shares of the highest filled and the lowest empty state are means over any states that are degenerate with them. Those within 0.3 eV can differ, since a flatter band nearby can outweigh that state.", "The rest of the states lies in shells that aren't named, such as most elements' outer s, or in no orbital, as between the atoms. Most metals' empty p shells aren't projected on, so their neighbours' counts and shares take in part of that weight.", "The remaining notes are on the crystal's structure and ground state.", "In an intermetallic compound, boride, carbide or silicide of a transition metal, the gap in r²SCAN can be too wide as well as too narrow."], "values": {"filled_shells": {"Ru 4d": {"electrons_per_atom": 7.5, "centre_eV": -3.09, "lower_mark_eV": -5.3, "upper_mark_eV": -1.6}, "Zr 4d": {"electrons_per_atom": 3.0, "centre_eV": -3.67, "lower_mark_eV": -6.6, "upper_mark_eV": -1.9}, "Ge 4s": {"electrons_per_atom": 1.3, "centre_eV": -10.27, "lower_mark_eV": -11.0, "upper_mark_eV": -5.0}, "Ge 4p": {"electrons_per_atom": 2.7, "centre_eV": -4.85, "lower_mark_eV": -6.3, "upper_mark_eV": -2.2}}, "shares_within_0.3_eV_of_the_valence_band_top_percent": {"Ru 4d": 51, "Zr 4d": 37, "Ge 4p": 2, "the rest": 9}, "shares_within_0.3_eV_of_the_conduction_band_bottom_percent": {"Ru 4d": 87, "Zr 4d": 6, "Ge 4p": 6, "the rest": 1}, "shares_of_the_highest_filled_state_percent": {"Zr 4d": 47, "Ru 4d": 42, "the rest": 11}, "shares_of_the_lowest_empty_state_percent": {"Ru 4d": 100}}, "structure": {"cell": {"a": 6.245}, "sites": [["Ru", "8c", 0.25, 0.25, 0.25], ["Zr", "4a", 0, 0, 0], ["Ge", "4b", 0.5, 0.5, 0.5]], "relaxed_in": "r²SCAN", "starting_structure": "a calculated one from the Materials Project"}, "ground_state": {"method": "r²SCAN", "program": "our DFT code", "energy_above_hull_meV_per_atom": 0, "magnetic_order": "none"}, "run_times": {"this_property": ["Our DFT code, r²SCAN single point with density of states (4 atoms, 8×8×8 k-mesh, 15×15×15 k-mesh for the density of states): 7 s on 4 vCPUs (AMD EPYC)."]}}